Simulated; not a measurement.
{"formula": "TaMnPd14", "space_group": "P4/mmm", "property": "relaxed structure and formation energy", "method": {"name": "r²SCAN", "program": "dft", "known_error": "On magnetic metals in our tests, it missed measured formation enthalpies by 0.08 eV per atom and volumes by 2% on average. Its competing phases and elements may have used any of our builds. Put on one zero, their energies agreed within 0.13 meV per atom in nine of ten, but about one magnetic run in fifty ended in another state."}, "notes": ["A learned potential took the relaxation's first steps, and DFT finished it. No distortion of lower symmetry was looked for, except any that an order of spins or orbitals brings, so the crystal may be unstable against one.", "The values with spin–orbit coupling rest on a further run, with no atom moved and the spins started along c. All the others leave it out.", "The hull is built from a list of measured and predicted phases of these elements, in the same method. Most of those were relaxed by a learned potential and then loosely by DFT, which in a few left the potential's cell as it was.", "In our tests the cohesive energies of 22 transition metals missed by 0.4 eV per atom on average, and a compound carries its elements' errors in proportion.", "The states at the Fermi level are averaged over about 0.1 eV.", "A label such as Pd1 counts that element's sites, in the structure's order.", "The formation energy is relative to bcc Ta, antiferromagnetic δ-Mn (lower in r²SCAN than its usual form) and fcc Pd (ferromagnetic in r²SCAN, unlike the real metal; the moments lower that metal by about 10 meV per Pd atom).", "Our list of phases has no other structure of this formula, so none was compared.", "r²SCAN can give a metal moments that are too large, or that the real one lacks, and can choose the wrong order."], "caution": "Some of these results are doubtful; see the notes after them.", "structure": {"cell": {"a": 5.558, "c": 7.771}, "sites": [["Ta", "1a", 0, 0, 0], ["Mn", "1c", 0.5, 0.5, 0], ["Pd", "1b", 0, 0, 0.5], ["Pd", "1d", 0.5, 0.5, 0.5], ["Pd", "2e", 0, 0.5, 0.5], ["Pd", "2f", 0, 0.5, 0], ["Pd", "8r", 0.248, 0.248, 0.2438]], "relaxed_in": "r²SCAN", "before_relaxation": {"source": "a calculated one from the Alexandria database", "space_group": "P4/mmm", "cell": {"a": 5.616, "c": 7.805}, "sites": [["Ta", "1a", 0, 0, 0], ["Mn", "1c", 0.5, 0.5, 0], ["Pd", "1b", 0, 0, 0.5], ["Pd", "1d", 0.5, 0.5, 0.5], ["Pd", "2e", 0, 0.5, 0.5], ["Pd", "2f", 0, 0.5, 0], ["Pd", "8r", 0.2486, 0.2486, 0.2435]]}}, "values": {"formation_energy_eV_per_atom": -0.256, "energy_above_hull_meV_per_atom": 27, "cohesive_energy_eV_per_atom": 4.54, "band_gap_eV": 0.0, "states_at_fermi_level_per_eV_per_atom": 0.78, "unenhanced_sommerfeld_coefficient_mJ_per_K2_per_mol_of_atoms": 1.83, "density_g_per_cm3": 11.94, "volume_Å3_per_atom": 15.0, "magnetic_order": "ferromagnetic", "kind_of_order_is_decided_in_this_method": false, "net_moment_μB_per_formula_unit": 5.16, "formation_energy_with_spin_orbit_eV_per_atom": -0.255, "band_gap_with_spin_orbit_eV": 0.0, "states_at_fermi_level_with_spin_orbit_per_eV_per_atom": 0.79, "dimensions_of_bonding": 3, "is_polar": false, "nearest_neighbours_Å": {"Ta–Pd": 2.72, "Pd–Pd": 2.73, "Mn–Pd": 2.74}, "neighbours": {"Ta": "12 Pd (8 at 2.72 and 4 at 2.78 Å) [cuboctahedron]", "Mn": "12 Pd (8 at 2.74 and 4 at 2.78 Å) [cuboctahedron]", "Pd1, Pd2 and Pd3": "12 Pd at 2.78 to 2.81 Å [cuboctahedron]", "Pd4": "8 Pd at 2.73 Å, 2 Ta at 2.78 Å and 2 Mn at 2.78 Å [cuboctahedron]", "Pd5": "1 Ta at 2.72 Å, 10 Pd at 2.73 to 2.81 Å and 1 Mn at 2.74 Å [cuboctahedron]"}, "shortest_distances_of_other_pairs_Å": {"Ta–Mn": 3.93}, "lowest_mixture_of_other_formulas": [{"formula": "TaPd8", "space_group": "I4/mmm", "share_of_atoms": 0.562, "formation_energy_eV_per_atom": -0.328, "structure_is_from": "OQMD"}, {"formula": "MnPd7", "space_group": "Fm-3m", "share_of_atoms": 0.25, "formation_energy_eV_per_atom": -0.198, "structure_is_from": "OQMD"}, {"formula": "MnPd5", "space_group": "Cmmm", "share_of_atoms": 0.188, "formation_energy_eV_per_atom": -0.261, "structure_is_by_analogy": true}], "energy_above_that_mixture_meV_per_atom": 27}, "notes_on_the_results": {"notes": ["The magnetic order is undecided, since the lowest states are too close to rank with confidence."]}, "run_times": {"relaxation_and_ground_state": ["The learned potential PET-OMat, first guess at the structure, which DFT may not use (16 atoms): 15 s on 4 vCPUs (Intel Xeon).", "r²SCAN single point, 4 runs (16 atoms, spin-polarised): from 15 s (36 k-points) to 25 s (192 k-points, light settings) on 4 vCPUs (Intel Xeon), summing to 84 s.", "r²SCAN single point, 9 runs (spin-polarised): from 15 s (32 atoms, 100 k-points, light settings) to 3.0 min (32 atoms, 432 k-points) on 16 vCPUs (Intel Xeon), summing to 9.7 min.", "r²SCAN relaxation, 2 runs (spin-polarised): 22 s (16 atoms, 150 k-points, 5 steps) and 3.1 min (32 atoms, 432 k-points, 4 steps) on 16 vCPUs (Intel Xeon).", "r²SCAN single point with band energies (16 atoms, 864 k-points, bands at 100 k-points, spin-polarised): 2.2 min on 16 vCPUs (Intel Xeon).", "r²SCAN single point with density of states (16 atoms, 72 k-points, 576-point k-mesh for the density of states, spin-polarised): 20 s on 16 vCPUs (Intel Xeon).", "r²SCAN+SOC single point with density of states (16 atoms, 72 k-points, 576-point k-mesh for the density of states): 62 s on 16 vCPUs (Intel Xeon).", "Together these used 4.6 vCPU-hours."]}}